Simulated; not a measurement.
{"formula": "LiFe(PO4)(OH)", "space_group": "P-1", "property": "refractive index and optical absorption", "method": {"name": "r²SCAN+U by independent particles, moved to HSE06's gap, without excitons, local fields, phonons or spin–orbit coupling", "program": "dft", "known_error": "We have no test on magnets, and in our tests on 54 other crystals with direct gaps over 1.2 eV, it missed the refractive index measured below the gap by 3% on average."}, "notes": ["In a magnet one shift for all transitions is crude, and those within an ion's own shell, which colour many such crystals, are missing.", "The onsets share the error of HSE06's gap. In our tests on 44 magnetic insulators of 3d metals, HSE06 missed the measured gap, mostly an edge of absorption, by 0.7 eV on average, and was usually too wide.", "The remaining notes are on the crystal's structure and ground state.", "In our tests on oxides, the gap in r²SCAN with a U missed measured ones by 0.5 eV on average, and was about as often too wide as too narrow.", "r²SCAN+U can choose the wrong magnetic order, or give one to a crystal that really has none."], "structure": {"cell": {"a": 5.111, "b": 5.358, "c": 7.305, "alpha": 106.32, "beta": 109.22, "gamma": 97.92}, "sites": [["Li", "2i", 0.2532, 0.6068, 0.1747], ["Fe", "1a", 0, 0, 0], ["Fe", "1b", 0, 0, 0.5], ["H", "2i", 0.3574, 0.0675, 0.3451], ["P", "2i", 0.3239, 0.6357, 0.77], ["O", "2i", 0.1131, 0.6543, 0.8815], ["O", "2i", 0.1611, 0.9537, 0.2775], ["O", "2i", 0.2665, 0.7856, 0.6164], ["O", "2i", 0.314, 0.34, 0.665], ["O", "2i", 0.3674, 0.2448, 0.0667]], "relaxed_in": "r²SCAN+U (U = 2.5 eV on Fe)", "starting_structure": "a measured one from the Crystallography Open Database"}, "values": {"refractive_index_at_long_wavelengths": 1.78, "electronic_permittivity": 3.17, "refractive_index_at_589_nm": 1.82, "refractive_index_at_589_nm_by_polarisation": {"at 45° from a": 1.79, "at 28° from c": 1.81, "another way at 45° from a": 1.86}, "birefringence_at_long_wavelengths": 0.058, "birefringence_at_589_nm": 0.07, "abbe_number": 23, "onset_of_direct_absorption_at_1_per_μm_eV": 4.03, "onset_above_band_gap_eV": 0.02, "onset_of_direct_absorption_at_10_per_μm_eV": 4.14, "direct_absorption_at_589_nm_per_μm": 0, "efficiency_of_an_ideal_solar_cell_0.5_μm_thick_by_direct_absorption_percent": 0.0}, "measured": ["Measured: refractive index 1.807 (tavorite, at 589 nm, average index).", "Measured: refractive index 1.807 (tavorite, at 589 nm, mean index, natural mineral, minor Mn).", "Measured: refractive index 1.807 (tavorite, at 589 nm, mean index)."], "ground_state": {"method": "r²SCAN+U", "program": "dft", "energy_above_hull_meV_per_atom": 0, "magnetic_order": "antiferromagnetic"}, "notes_on_the_results": {"notes": ["Every transition is moved up by 1.11 eV, which makes the least direct gap 4.01 eV, as in HSE06. That is also its band gap.", "The transition across r²SCAN+U's least direct gap is forbidden or nearly so: its Kane energy 2|p|²/m is under 0.01 eV. No transition at that point up to 3.0 eV higher has a mean Kane energy of 1 eV.", "Some polarisation reaches 1 per μm at 4.01 eV, and at 4.11 eV all of them do, a spread of 0.10 eV. The first polarisation lies at 43° from a and the last at 28° from b, 90° apart.", "Up to 11 eV, the mean ε₂, smoothed, has peaks of 2.1 at 4.4 eV and 2.4 at 5.9 eV."]}, "run_times": {"this_property": ["HSE06 single point with band energies (36 atoms, 3×3×3 k-mesh, bands at 10 k-points, spin-polarised): 93 s on 16 vCPUs (AMD EPYC).", "r²SCAN+U single point with independent-particle optics, 2 runs (36 atoms, 140 k-points, spin-polarised): 79 s (1 k-point for the optics, 71 empty bands) and 23 min (106 empty bands) on 16 vCPUs (AMD EPYC).", "Together these used 6.9 vCPU-hours."]}}